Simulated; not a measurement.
{"material": "perovskite BaTiO₃ with 1 La for Ba and 1 Li for Ba in 8 formula units, in the lowest arrangement found, stress-free", "wanted": "its permittivity, soft modes and gap, as a capacitor's dielectric", "series": ["perovskite ATiO₃ with 1 La for A and 1 Li for A in 8 formula units, in the lowest arrangement found, stress-free: A changes", "perovskite BaTiO₃ with 1 La for Ba in 8 formula units, made neutral, in the lowest arrangement found, stress-free: what makes it neutral changes", "perovskite BaTiO₃ with 1 M for Ba and 1 Li for Ba in 8 formula units, in the lowest arrangement found, stress-free: M changes", "perovskite BaTiO₃ with 1 La for Ba and 1 M for Ba in 8 formula units, in the lowest arrangement found, stress-free: M changes", "perovskite BaMO₃ with 1 La for Ba and 1 Li for Ba in 8 formula units, in the lowest arrangement found, stress-free: M changes"], "method": "Plane-wave PAW DFT in VASP 6.6.1 (a patched build, r10), at 0 K and without spin, in a neutral periodic cell, Ba₆LaLiTi₈O₂₄. It has a cutoff of 600 eV, mostly the GW potentials, a correction for Pulay stress, and 8 k-points, moved a quarter of a step off Γ. The learned potential PET-MAD relaxed all 3 distinct arrangements of the added and missing atoms. It then searched for distortions from 40 shaken starts, and PBEsol relaxed its lowest 3 minima and went on from the lowest. Each functional relaxed the atoms and the lattice itself, and went on downhill wherever a vibration at Γ was unstable, alone or with a strain, whose stiffness was taken from the learned potential. So only distortions with this cell's period were tried. Force constants are by central differences: along all 117 directions in PBEsol, and along the soft and polar ones (21 in r²SCAN+rVV10 and 21 in the LDA) in the others, with PBEsol's between the rest. Optical permittivities and Born charges are by perturbation theory, which VASP doesn't have for meta-GGAs. So each permittivity that is labelled r²SCAN+rVV10 has that functional's structure and forces, but PBEsol's optical part and Born charges on that structure. For fields of 1 MV/cm, the atoms are relaxed at fixed strain under the field's forces on their zero-field Born charges, with the symmetry that the field leaves. Gaps are on a finer mesh through Γ. A hybrid's is for the r²SCAN+rVV10 structure, as PBEsol's gap there plus the hybrid's change from it on a coarse mesh. The dielectric-dependent hybrid is PBE0 with its share of exact exchange set to 1 over PBEsol's mean optical permittivity there.", "definitions": "Permittivities are relative and at fixed strain, for one domain with classical ions at 0 K, and have no part from moving walls, hopping defects or carriers. a, b and c are the conventional axes of the ideal perovskite structure, as this cell deforms them. Where it shears them, values along a, b and c are along the three perpendicular directions that lie nearest to them. A mean is a third of the trace. A numerical range is for every force constant being 0.1 eV/Å² stiffer or softer, and a permittivity is given as over a value where a direction that carries a dipole is too flat to resolve. The permittivity between two fields is the change in electric displacement over the change in field, each applied to the relaxed cell. An axis's soft mode is the lowest transverse vibration that gives at least a tenth of the ions' permittivity along it, or else the one that gives most. Where several give about a tenth, a slight change in the forces can change which that is. A negative frequency is an imaginary one. A polar distortion is one that allows a polarisation which the ions on their ideal sites wouldn't, and may be only a dopant's off-centring. Shifts are from the nearest ideal sites, less the anions' mean shift. Their polarisation has no part from the electrons, and includes that of the atoms that move around a dopant or vacancy, which isn't ferroelectricity. Space groups hold within 0.012 Å, and coordinations are Hoppe's effective ones. A cell's framework is the bonds of the cations on Ti's sites, up to 1.3 times each one's mean length. The cell counts as its phase while it keeps most of the ideal framework's bonds, gains few others, and keeps roughly its shape, so it may be tilted, distorted, or rebuilt around a dopant.", "known_errors": ["Against measurements, where the first method is judged by marks that were set beforehand. In these checks alone, a cell with any polar distortion counts as having a 1/ε of 0, since none of the measured crystals is ferroelectric.", "1/ε of titanates and KTaO₃ at room temperature, in r²SCAN+rVV10, PBEsol and the LDA: 5 values are off by a mean 46%, 61% and 32%, or with signs −43%, −61% and −12% (mark 20%). That misses. Scored again afterwards, with each polar cell's own permittivity: 5 values are off by a mean 36%, 42% and 32%, or with signs −33%, −41% and −12%.", "1/ε of rutile, titanates and BaZrO₃ under 50 K, in r²SCAN+rVV10, PBEsol and the LDA: 6 values are off by a mean 32%, 49% and 31%, or with signs −27%, −49% and −2.7% (mark 20%). That misses.", "1/ε between undoped oxides or their axes, in r²SCAN+rVV10, PBEsol and the LDA: 20 changes are off by 23%, 24% and 26% of their mean size (mark 50%); the sign is right in 20, 20 and 20 of 20 (mark 80%). That passes. Scored again afterwards, with each polar cell's own permittivity: 20 changes are off by 24%, 26% and 26% of their mean size; the sign is right in 20, 19 and 20 of 20.", "1/ε with doping or alloying, in rutile, perovskites and MgO, where Al in rutile has only a sign, in r²SCAN+rVV10, PBEsol and the LDA: 7 changes are off by 132%, 122% and 136% of their mean size (mark 50%); the sign is right in 8, 5 and 7 of 10 (mark 80%). That misses. Scored again afterwards, with each polar cell's own permittivity: 7 changes are off by 62%, 72% and 63% of their mean size; the sign is right in 8, 6 and 7 of 10.", "Whether a crystal, alloy or strained film is ferroelectric when cold, in r²SCAN+rVV10, PBEsol and the LDA: it's right in 17, 15 and 17 of 19 (mark 80%). That passes.", "SrTiO₃'s permittivity between ±1 MV/cm at room temperature, from a fit that is probably extrapolated, and which of two directions in rutile a field lowers more, in r²SCAN+rVV10, PBEsol and the LDA: 1 value is off by 39%, 54% and 17%, or with signs 39%, 54% and 17% (mark 30%); the sign is right in 1, 1 and 1 of 1 (mark 100%). That misses.", "Undoped oxides' soft modes at room temperature, in r²SCAN+rVV10, PBEsol and the LDA: 11 values are off by a mean 17%, 27% and 15%, or with signs −14%, −27% and −9% (mark 15%). That misses.", "Undoped oxides' lattice constants at room temperature, in r²SCAN+rVV10, PBEsol and the LDA: 12 values are off by a mean 0.2%, 0.3% and 1.2%, or with signs −0.2%, −0.3% and −1.2% (mark 0.5%). That passes.", "Undoped oxides' optical permittivity, which for the first method is PBEsol's on its structure, in r²SCAN+rVV10, PBEsol and the LDA: 7 values are off by a mean 15%, 16% and 15%, or with signs 15%, 16% and 15% (mark 10%). That misses.", "Undoped oxides' gaps, mostly optical ones, in HSE06, the dielectric-dependent hybrid, r²SCAN+rVV10, PBEsol and the LDA: 18 values are off by a mean 8%, 6%, 29%, 42% and 40%, or with signs −2.6%, 3.0%, −29%, −42% and −40% (mark 10%); 11 changes are off by 38%, 20%, 38%, 48% and 43% of their mean size (mark 50%); the sign is right in 10, 11, 10, 9 and 10 of 11 (mark 80%). That passes.", "A ferroelectric cell's permittivity is that of one frozen domain. So a dopant or strain that makes it more polar can lower it here, and yet raise it at room temperature, by bringing the Curie point nearer. No such permittivity has a check against measurements.", "A finer k-mesh moved a soft mode's force constant by up to 0.1 eV/Å² in rutile, anatase and SrTiO₃, which is about 3% of a permittivity of 100, and 30% of one of 1,000. Equivalent axes can differ by as much. Four cases were repeated whole on finer meshes, which moved their gaps by under 1%.", "In the first 63 repeats in Quantum ESPRESSO, with other potentials, PBEsol's 1/ε differed by a median 3%. Soft crystals differed more: KTaO₃'s permittivity was about 330 here and 2,500 there, and BaO's 109 and 75.", "A doped cell is one arrangement, and not an average over them. So the arrangement, and the cell's shape, can decide the sign of a change, and of a trend with the share.", "The learned potential slightly favours polar forms. Of the first 135 cells that were searched again from another seed, two ended lower, by 1 and 4 meV per formula unit. "], "doubts": ["Some of these results are doubtful; see the notes after them."], "its_share_of_the_ions'_permittivity": {"PBEsol": [0.92, 0.92, 0.25], "LDA": [0.76, 0.76, 0.18]}, "the_cell's_lowest_and_highest_optical_vibration_per_cm": {"PBEsol": [38, 787]}, "gap_eV": {"PBEsol": 1.82, "LDA": 1.83, "HSE06": 3.35, "dielectric-dependent hybrid": 3.32}, "dielectric-dependent_hybrid's_share_of_exact_exchange": 0.165, "space_group": {"r²SCAN+rVV10": "P4mm, with a polar distortion", "PBEsol": "P4mm, with a polar distortion", "LDA": "P4mm, with a polar distortion"}, "a_b_c_A": {"PBEsol": [3.925, 3.925, 4.039], "LDA": [3.901, 3.901, 3.965]}, "angles_deg": {"PBEsol": [90.0, 90.0, 90.0], "LDA": [90.0, 90.0, 90.0]}, "volume_per_formula_unit_A3": {"PBEsol": 62.23, "LDA": 60.33}, "polarisation_of_the_ions'_shifts_by_formal_charges_uC_per_cm2": {"PBEsol": 28.4, "LDA": 22.8}, "changes": {"from": "perovskite BaTiO₃, stress-free", "the gap, in eV": {"PBEsol": -0.5, "LDA": -0.3, "HSE06": -0.52, "dielectric-dependent hybrid": -0.56, "methods_agree_on_the_sign": "yes"}}, "notes_on_the_results": {"doubts": ["In r²SCAN+rVV10 and PBEsol a vibration that carries a dipole is so soft that the static permittivity along b (the most polarisable axis in PBEsol) is uncertain by more than 20%.", "The functionals differ more than twofold on the static permittivity along b (the most polarisable axis in PBEsol).", "In r²SCAN+rVV10, PBEsol and the LDA the cell is polar, so its permittivity may be a frozen ferroelectric's, and far from that at room temperature."]}, "run_times": ["a search with the learned potential PET-MAD (40 atoms): 221 s on 16 vCPUs (Intel Xeon).", "PBEsol relaxation in VASP, 4 runs (40 atoms): 646 to 841 s each on 32 vCPUs (AMD EPYC, Intel Xeon).", "PBEsol forces on displaced atoms in VASP, 3 runs (40 atoms): 1,920 to 2,223 s each on 32 vCPUs (AMD EPYC).", "r²SCAN+rVV10 relaxation in VASP, 2 runs (40 atoms): 1,169 to 1,353 s each on 32 vCPUs (AMD EPYC).", "PBEsol permittivity and Born charges by perturbation theory in VASP, 2 runs (40 atoms): 3,361 to 4,298 s each on 32 vCPUs (AMD EPYC, Intel Xeon).", "r²SCAN+rVV10 forces on displaced atoms in VASP, 2 runs (40 atoms): 1,052 to 1,810 s each on 32 vCPUs (AMD EPYC).", "r²SCAN+rVV10 relaxation under constant forces in VASP, 3 runs (40 atoms): 1,277 to 1,934 s each on 32 vCPUs (AMD EPYC).", "r²SCAN+rVV10 levels on a fine mesh in VASP (40 atoms): 584 s on 32 vCPUs (Intel Xeon).", "PBEsol relaxation under constant forces in VASP (40 atoms): 577 s on 32 vCPUs (Intel Xeon).", "PBEsol levels on a fine mesh in VASP, 2 runs (40 atoms): 415 to 793 s each on 32 vCPUs (AMD EPYC, Intel Xeon).", "LDA relaxation in VASP (40 atoms): 866 s on 32 vCPUs (AMD EPYC).", "LDA forces on displaced atoms in VASP (40 atoms): 849 s on 32 vCPUs (Intel Xeon).", "LDA permittivity and Born charges by perturbation theory in VASP (40 atoms): 2,434 s on 32 vCPUs (AMD EPYC).", "LDA relaxation under constant forces in VASP (40 atoms): 897 s on 32 vCPUs (AMD EPYC).", "LDA levels on a fine mesh in VASP (40 atoms): 699 s on 32 vCPUs (AMD EPYC).", "HSE06 single point in VASP (40 atoms): 984 s on 32 vCPUs (Intel Xeon).", "dielectric-dependent hybrid single point in VASP (40 atoms): 792 s on 32 vCPUs (Intel Xeon)."]}